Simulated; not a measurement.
{"series": "Wet etching by H₂O₂, keeping its O–O bond, with 3 further water molecules: Ge–OSiH₃, with OH or F on the centre", "what_changes": "the number of F groups on the centre", "about": "These values are gathered from the members' own records, and the series may have further members that aren't given here. A pair of members is compared in the methods that have both. The methods disagree on it if two put it in opposite orders, each by more than any stated margin, and it's otherwise too close to tell if one is within that margin. Signs are counted likewise. A percentage is null where the mean size is within the margin. Agreement between methods doesn't show that they're right.", "quantities": [{"quantity": "the free-energy barrier at 25 °C, in kJ/mol, as the largest rise from the separate reactants, their complex or an intermediate", "methods_and_checks": ["Each cluster is a free molecule, whose name gives the bond that breaks after a dash, or as atoms 1 and 2 of its SMILES, and one step's rate isn't a film's etch rate. The functionals' values are def2-TZVPD single points by PySCF 2.15.1, in SMD water unless another continuum is named, on B3LYP-D4's structures, which a learned potential proposed, and with B3LYP-D4's vibrations. Any CCSD(T) is Psi4 1.11's DLPNO, with MP2's correction to the basis limit and ωB97M-V's solvation. The separate reactants are the cluster alone, and the etchant with its waters, each at 1 mol/L but for water, which is pure. Every method's barrier is along the path whose top is the lowest found by ωB97M-V, though it may start from a minimum beside that path, and every method's highest free energy is on that same path, which needn't be the lowest by the other methods. These calculations missed their check against measurements. ωB97M-V's barriers are 13 kJ/mol (17%) off on average for molecules in water, and order 49 of 53 clearly different pairs rightly, but its differences are about as far off as the measured ones are large. Against films' etch rates it's 27 kJ/mol (30%) off for Si, Ge and their compounds, and 44 (54%) too low for metals' oxides. It orders only 24 of 35 clear pairs of films rightly, and wrongly makes nitride faster than silica in dilute HF, and Ge slower than Si in H₂O₂."], "members": [{"member": "Ge(OH)₃–OSiH₃", "note": "Associative.", "ωB97M-V": 70.9, "PBE0-D3(BJ)": 70.1, "r²SCAN-D4": 53.9, "LC-ωPBE-D3(BJ)": 76.1, "CCSD(T)": 87.7, "ωB97M-V in C-PCM": 74.4}, {"member": "Ge(OH)₂F–OSiH₃", "note": "Associative.", "ωB97M-V": 51.8, "PBE0-D3(BJ)": 49.5, "r²SCAN-D4": 43.8, "LC-ωPBE-D3(BJ)": 58.0, "ωB97M-V in C-PCM": 45.2}, {"member": "Ge(OH)F₂–OSiH₃", "note": "Associative. Its record lists a doubt.", "ωB97M-V": 33.7, "PBE0-D3(BJ)": 37.4, "r²SCAN-D4": 29.6, "LC-ωPBE-D3(BJ)": 39.7, "ωB97M-V in C-PCM": 31.5}, {"member": "GeF₃–OSiH₃", "note": "Associative.", "ωB97M-V": 52.6, "PBE0-D3(BJ)": 43.4, "r²SCAN-D4": 45.9, "LC-ωPBE-D3(BJ)": 51.3, "ωB97M-V in C-PCM": 49.3}], "agreement": {"margin": 4.0, "all methods": {"on_each_member's_sign": {"agree": 4, "disagree": 0}, "on_each_pair's_order": {"agree": 5, "disagree": 1}}, "PBE0-D3(BJ) against ωB97M-V": {"on_each_member's_sign": {"agree": 4, "disagree": 0}, "on_each_pair's_order": {"agree": 5, "disagree": 0, "too_close_to_tell": 1}, "mean_difference": -2.15, "mean_absolute_difference_as_percent_of_the_mean_size": 7.7, "mean_absolute_difference_in_changes_between_members_as_percent_of_their_mean_size": 35.8}, "r²SCAN-D4 against ωB97M-V": {"on_each_member's_sign": {"agree": 4, "disagree": 0}, "on_each_pair's_order": {"agree": 5, "disagree": 0, "too_close_to_tell": 1}, "mean_difference": -8.95, "mean_absolute_difference_as_percent_of_the_mean_size": 17.1, "mean_absolute_difference_in_changes_between_members_as_percent_of_their_mean_size": 35.6}, "LC-ωPBE-D3(BJ) against ωB97M-V": {"on_each_member's_sign": {"agree": 4, "disagree": 0}, "on_each_pair's_order": {"agree": 5, "disagree": 0, "too_close_to_tell": 1}, "mean_difference": 4.02, "mean_absolute_difference_as_percent_of_the_mean_size": 8.9, "mean_absolute_difference_in_changes_between_members_as_percent_of_their_mean_size": 20.7}, "ωB97M-V in C-PCM against ωB97M-V": {"on_each_member's_sign": {"agree": 4, "disagree": 0}, "on_each_pair's_order": {"agree": 5, "disagree": 0, "too_close_to_tell": 1}, "mean_difference": -2.15, "mean_absolute_difference_as_percent_of_the_mean_size": 7.5, "mean_absolute_difference_in_changes_between_members_as_percent_of_their_mean_size": 27.9}}}, {"quantity": "the path's highest free energy above the separate reactants at 25 °C, in kJ/mol", "methods_and_checks": ["Each cluster is a free molecule, whose name gives the bond that breaks after a dash, or as atoms 1 and 2 of its SMILES, and one step's rate isn't a film's etch rate. The functionals' values are def2-TZVPD single points by PySCF 2.15.1, in SMD water unless another continuum is named, on B3LYP-D4's structures, which a learned potential proposed, and with B3LYP-D4's vibrations. Any CCSD(T) is Psi4 1.11's DLPNO, with MP2's correction to the basis limit and ωB97M-V's solvation. The separate reactants are the cluster alone, and the etchant with its waters, each at 1 mol/L but for water, which is pure. Every method's barrier is along the path whose top is the lowest found by ωB97M-V, though it may start from a minimum beside that path, and every method's highest free energy is on that same path, which needn't be the lowest by the other methods. These calculations missed their check against measurements. ωB97M-V's barriers are 13 kJ/mol (17%) off on average for molecules in water, and order 49 of 53 clearly different pairs rightly, but its differences are about as far off as the measured ones are large. Against films' etch rates it's 27 kJ/mol (30%) off for Si, Ge and their compounds, and 44 (54%) too low for metals' oxides. It orders only 24 of 35 clear pairs of films rightly, and wrongly makes nitride faster than silica in dilute HF, and Ge slower than Si in H₂O₂."], "members": [{"member": "Ge(OH)₃–OSiH₃", "ωB97M-V": 70.9, "PBE0-D3(BJ)": 70.1, "r²SCAN-D4": 53.9, "LC-ωPBE-D3(BJ)": 76.1, "CCSD(T)": 87.7, "ωB97M-V in C-PCM": 74.4}, {"member": "Ge(OH)₂F–OSiH₃", "ωB97M-V": 51.8, "PBE0-D3(BJ)": 49.5, "r²SCAN-D4": 41.2, "LC-ωPBE-D3(BJ)": 58.0, "ωB97M-V in C-PCM": 45.2}, {"member": "Ge(OH)F₂–OSiH₃", "ωB97M-V": 32.2, "PBE0-D3(BJ)": 37.0, "r²SCAN-D4": 18.7, "LC-ωPBE-D3(BJ)": 39.7, "ωB97M-V in C-PCM": 31.5}, {"member": "GeF₃–OSiH₃", "ωB97M-V": 35.4, "PBE0-D3(BJ)": 34.9, "r²SCAN-D4": 32.9, "LC-ωPBE-D3(BJ)": 37.1, "ωB97M-V in C-PCM": 40.5}], "agreement": {"margin": 4.0, "all methods": {"on_each_member's_sign": {"agree": 4, "disagree": 0}, "on_each_pair's_order": {"agree": 5, "disagree": 0, "too_close_to_tell": 1}}, "PBE0-D3(BJ) against ωB97M-V": {"on_each_member's_sign": {"agree": 4, "disagree": 0}, "on_each_pair's_order": {"agree": 5, "disagree": 0, "too_close_to_tell": 1}, "mean_difference": 0.3, "mean_absolute_difference_as_percent_of_the_mean_size": 4.4, "mean_absolute_difference_in_changes_between_members_as_percent_of_their_mean_size": 16.3}, "r²SCAN-D4 against ωB97M-V": {"on_each_member's_sign": {"agree": 4, "disagree": 0}, "on_each_pair's_order": {"agree": 5, "disagree": 0, "too_close_to_tell": 1}, "mean_difference": -10.9, "mean_absolute_difference_as_percent_of_the_mean_size": 22.9, "mean_absolute_difference_in_changes_between_members_as_percent_of_their_mean_size": 35.0}, "LC-ωPBE-D3(BJ) against ωB97M-V": {"on_each_member's_sign": {"agree": 4, "disagree": 0}, "on_each_pair's_order": {"agree": 5, "disagree": 0, "too_close_to_tell": 1}, "mean_difference": 5.15, "mean_absolute_difference_as_percent_of_the_mean_size": 10.8, "mean_absolute_difference_in_changes_between_members_as_percent_of_their_mean_size": 13.9}, "ωB97M-V in C-PCM against ωB97M-V": {"on_each_member's_sign": {"agree": 4, "disagree": 0}, "on_each_pair's_order": {"agree": 5, "disagree": 0, "too_close_to_tell": 1}, "mean_difference": 0.325, "mean_absolute_difference_as_percent_of_the_mean_size": 8.4, "mean_absolute_difference_in_changes_between_members_as_percent_of_their_mean_size": 29.7}}}, {"quantity": "the free energy of the whole reaction with the neutral reagent, between separate molecules with no explicit water at 25 °C, in kJ/mol", "methods_and_checks": ["Each cluster is a free molecule, whose name gives the bond that breaks after a dash, or as atoms 1 and 2 of its SMILES, and one step's rate isn't a film's etch rate. The functionals' values are def2-TZVPD single points by PySCF 2.15.1, in SMD water unless another continuum is named, on B3LYP-D4's structures, which a learned potential proposed, and with B3LYP-D4's vibrations. Any CCSD(T) is Psi4 1.11's DLPNO, with MP2's correction to the basis limit and ωB97M-V's solvation. The separate reactants are the cluster alone, and the etchant with its waters, each at 1 mol/L but for water, which is pure.", "Against eight measured equilibria, ωB97M-V's net reactions are 28 kJ/mol (109%) too favourable for the four in which HF replaces a borate's OH, and 6 (47%) off on average for the rest."], "members": [{"member": "Ge(OH)₃–OSiH₃", "ωB97M-V": 21.6, "PBE0-D3(BJ)": 22.5, "r²SCAN-D4": 17.8, "LC-ωPBE-D3(BJ)": 25.4, "CCSD(T)": 21.1, "ωB97M-V in C-PCM": 22.3}, {"member": "Ge(OH)₂F–OSiH₃", "ωB97M-V": 23.1, "PBE0-D3(BJ)": 23.7, "r²SCAN-D4": 18.2, "LC-ωPBE-D3(BJ)": 27.3, "CCSD(T)": 23.1, "ωB97M-V in C-PCM": 23.7}, {"member": "Ge(OH)F₂–OSiH₃", "ωB97M-V": 25.7, "PBE0-D3(BJ)": 26.1, "r²SCAN-D4": 20.4, "LC-ωPBE-D3(BJ)": 30.2, "CCSD(T)": 25.8, "ωB97M-V in C-PCM": 27.0}, {"member": "GeF₃–OSiH₃", "ωB97M-V": 28.3, "PBE0-D3(BJ)": 28.9, "r²SCAN-D4": 22.9, "LC-ωPBE-D3(BJ)": 33.2, "CCSD(T)": 28.8, "ωB97M-V in C-PCM": 29.9}], "agreement": {"margin": 4.0, "all methods": {"on_each_member's_sign": {"agree": 4, "disagree": 0}, "on_each_pair's_order": {"agree": 2, "disagree": 0, "too_close_to_tell": 4}}, "PBE0-D3(BJ) against ωB97M-V": {"on_each_member's_sign": {"agree": 4, "disagree": 0}, "on_each_pair's_order": {"agree": 2, "disagree": 0, "too_close_to_tell": 4}, "mean_difference": 0.625, "mean_absolute_difference_as_percent_of_the_mean_size": 2.5, "mean_absolute_difference_in_changes_between_members_as_percent_of_their_mean_size": null}, "r²SCAN-D4 against ωB97M-V": {"on_each_member's_sign": {"agree": 4, "disagree": 0}, "on_each_pair's_order": {"agree": 2, "disagree": 0, "too_close_to_tell": 4}, "mean_difference": -4.85, "mean_absolute_difference_as_percent_of_the_mean_size": 19.7, "mean_absolute_difference_in_changes_between_members_as_percent_of_their_mean_size": null}, "LC-ωPBE-D3(BJ) against ωB97M-V": {"on_each_member's_sign": {"agree": 4, "disagree": 0}, "on_each_pair's_order": {"agree": 3, "disagree": 0, "too_close_to_tell": 3}, "mean_difference": 4.35, "mean_absolute_difference_as_percent_of_the_mean_size": 17.6, "mean_absolute_difference_in_changes_between_members_as_percent_of_their_mean_size": null}, "CCSD(T) against ωB97M-V": {"on_each_member's_sign": {"agree": 4, "disagree": 0}, "on_each_pair's_order": {"agree": 3, "disagree": 0, "too_close_to_tell": 3}, "mean_difference": 0.025, "mean_absolute_difference_as_percent_of_the_mean_size": 1.1, "mean_absolute_difference_in_changes_between_members_as_percent_of_their_mean_size": null}, "ωB97M-V in C-PCM against ωB97M-V": {"on_each_member's_sign": {"agree": 4, "disagree": 0}, "on_each_pair's_order": {"agree": 3, "disagree": 0, "too_close_to_tell": 3}, "mean_difference": 1.05, "mean_absolute_difference_as_percent_of_the_mean_size": 4.3, "mean_absolute_difference_in_changes_between_members_as_percent_of_their_mean_size": null}}}]}